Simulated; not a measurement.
{"formula": "Bi3SBr7", "space_group": "P3m1", "property": "refractive index and optical absorption", "method": {"name": "r²SCAN+rVV10 by independent particles, moved to HSE06's gap, without excitons, local fields, phonons or spin–orbit coupling", "program": "dft", "known_error": "In our tests on 54 crystals with direct gaps over 1.2 eV, it missed the refractive index measured below the gap by 3% on average, while Abbe numbers were about a quarter too high, and absorption near the edge was often only half the measured."}, "notes": ["Local fields would lower the index and the absorption most for light polarised perpendicular to its layers. In our tests on four layered semiconductors, that index less the one within the layers was 0.2 to 0.6 too high, so a large birefringence may be half the real one, and a small one many times too small or of the wrong sign. If p, d or f levels of Bi form a band edge, spin–orbit coupling mixes them, which can brighten a weak or forbidden transition, though not one that parity forbids, and can shrink the spread between polarisations.", "The onsets share the error of HSE06's gap. In our tests on 56 compounds of Tl, Pb or Bi, HSE06 without spin–orbit coupling missed the measured gap by 0.5 eV on average, and was usually too wide.", "The remaining notes are on the crystal's structure and ground state.", "Without spin–orbit coupling, the gap in r²SCAN+rVV10 of a compound of Pb, Bi or Po can be far wider than the real one, as it is in PbTe and Bi₂Te₃.", "With spin–orbit coupling a gap in r²SCAN+rVV10 is usually too narrow, so it needn't be nearer the real one than the gap without."], "caution": "Some of these results are doubtful; see the notes after them.", "structure": {"cell": {"a": 8.17, "c": 6.344}, "sites": [["Bi", "3d", 0.1607, 0.8393, 0], ["S", "1a", 0, 0, 0.2295], ["Br", "1b", "1/3", "2/3", 0.7147], ["Br", "3d", 0.5029, 0.4971, 0.2502], ["Br", "3d", 0.8343, 0.1657, 0.7298]], "relaxed_in": "r²SCAN+rVV10", "starting_structure": "a calculated one, made by putting other elements into a structure from the Materials Project or the Crystallography Open Database and relaxing it with the learned potential PET-OMat"}, "values": {"refractive_index_at_long_wavelengths": 2.41, "electronic_permittivity": 5.79, "refractive_index_at_589_nm": 2.58, "refractive_index_at_589_nm_by_polarisation": {"across c": 2.62, "along c": 2.5}, "birefringence_at_long_wavelengths": 0.092, "birefringence_at_589_nm": 0.117, "abbe_number": 10, "onset_of_direct_absorption_at_1_per_μm_eV": 3.22, "onset_above_band_gap_eV": 0.25, "onset_of_direct_absorption_at_10_per_μm_eV": 3.5, "direct_absorption_at_589_nm_per_μm": 0, "efficiency_of_an_ideal_solar_cell_0.5_μm_thick_by_direct_absorption_percent": 2.5}, "ground_state": {"method": "r²SCAN+rVV10", "program": "dft", "energy_above_hull_meV_per_atom": 15, "magnetic_order": "none"}, "notes_on_the_results": {"notes": ["Every transition is moved up by 0.43 eV, which makes the least direct gap 3.13 eV, as in HSE06. The band gap in HSE06 is 2.98 eV, and without phonons nothing is absorbed between the two.", "The transition across r²SCAN+rVV10's least direct gap, at A, is weak: its Kane energy 2|p|²/m is 0.59 eV, as a mean over polarisations (0.00 across c and 1.8 along c). The first transition at that point whose mean Kane energy is 1 eV or more lies 0.70 eV higher.", "Some polarisation reaches 1 per μm at 3.15 eV, and at 3.38 eV all of them do, a spread of 0.23 eV. By axis, it is first reached at 3.38 eV across c and 3.15 eV along c.", "Up to 10 eV, the mean ε₂, smoothed by 0.1 eV, has a peak of 14 at 4.7 eV.", "Sunlight (AM1.5G) offers 2.0 mA/cm² above the band gap of 2.98 eV, of which a film 500 nm thick on a mirror, with no reflection at its front, absorbs 1.0 by direct transitions. With only the radiative loss of a perfect absorber with that gap, a film's efficiency would be 2.5%.", "Spin–orbit coupling, which is left out, narrows the least direct gap by 0.83 eV, and may move the onsets by as much. The Abbe number would be lower, with the edge so near to blue light. A solar cell's efficiency could be far from this one."]}, "run_times": {"this_property": ["HSE06 single point with band energies (11 atoms, 36 k-points, bands at 4 k-points): 21 s on 16 vCPUs (AMD EPYC).", "r²SCAN+rVV10 single point with independent-particle optics (11 atoms, 60 k-points, 114 bands, k·p interpolation between the k-points): 85 s on 4 vCPUs (Intel Xeon).", "r²SCAN+rVV10 single point with independent-particle optics (11 atoms, 60 k-points, 1 k-point for the optics, 26 empty bands): 23 s on 4 vCPUs (AMD EPYC).", "Together these used 13 vCPU-minutes."]}}